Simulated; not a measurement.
{"defect": "interstitial C", "place": "6.3 Å into the 4H-SiC from interface 2, 4H-SiC(11-20) under SiO₂", "stack": "SiO₂ on 4H-SiC(11-20)", "series": ["interstitial C in a stack of SiO₂ on 4H-SiC(11-20), by its depth at interface 2, 4H-SiC(11-20) under SiO₂"], "model": "The clean cell has 247 atoms and is 10.7 × 10.1 Å in the plane. It repeats 15 Å of 4H-SiC and 11 Å of amorphous SiO₂, with no vacuum. In the plane the 4H-SiC has r²SCAN's lattice constant (a = 3.078 Å). The film is one small, fully bonded network of about 2.2 g/cm³, which stands in for the glass. Interface 1 has seven Si–O, four C–Si and three C–O bonds to the film. Interface 2 has seven Si–O, five C–Si and two C–O bonds to the film. The cell is one of 48 networks that were annealed by switching bonds under a model of springs, with four H atoms on chosen sorts of site. The learned potential PET-MAD relaxed the lowest, and r²SCAN chose among eight for a low energy, a clean gap, a small field in the channel and a usual density. The cell was aged until 47 anneals and pushes with PET-MAD proposed nothing that r²SCAN put 0.01 eV lower. r²SCAN then relaxed its atoms and its period. A real interface has many local structures, and this is only one.", "method": "Plane-wave PAW DFT in our DFT code, with waves that fade out about a cutoff of 510 eV and end at 561, the one k-point (¼, ¼, ¼) and 0.01 eV of Gaussian smearing. The meta-GGA r²SCAN and the screened hybrid HSE06 each relaxed all the atoms, at a fixed lattice. The learned potential PET-MAD, which knows no charge, relaxed 70 starts near this site and proposed 32 forms. Rough neutral single points, and then the relaxed states' orbitals, suggested which charges could be stable with the Fermi level between about -0.2 and 3.4 eV on HSE06's scale below. No charge past ±4 was tried, nor past ±2 in a cell that differs from the clean one only by an O atom or an added H. r²SCAN relaxed the likeliest forms, and some that were built by rule, with the charge +4, +3, +2, +1, 0, −1 or −2. In each charge that it held, it also relaxed any new form among the lowest two that another learned potential found from those forms and 32 or more distortions. That search had two rounds, whose starts and forms are counted together, repeats included. The second had more and other distortions, and handed up to twice as many forms to r²SCAN. HSE06 relaxed the lowest of them and further starts, with the charge +2, +1, 0, −1 or −2. Each charge's lowest state was then solved again, in every functional, with a free spin and a search for lower electronic states. A charge counts only if it stays at the defect. Its periodic images are removed by this study's own solution of Komsa and Pasquarello's model, with a Gaussian charge and a fitted dipole between layers of calculated permittivity, lined up at the far atoms. As a check, HSE06 relaxed each state again in a cell of twice the area, without that search. A layer's band edges are calculated apart, in the same functional on a k-mesh, and lined up by the potential at its inner atoms. They are the bulk material's, and lack a thin layer's confinement, though a monolayer's are those of the lone sheet. A crystal's have r²SCAN's shift from spin–orbit coupling, which nothing else has, and a glass's lie in the tails of its bands. No energy has vibrations or temperature.", "known_errors": "Against 10 measured levels of dangling bonds at Si and SiC under SiO₂, HSE06 was 0.58 eV off on average (28% of the gap). That failed our check, as it did no better between like cases than predicting no change. On Si its +1/0 levels were on average 0.31 eV too low (28%), and its 0/−1 levels 0.13 eV too high (12%). On SiC those of a C adatom over a second-layer C, which may not be the measured centre, were 2.01 eV too high (62%). On the hollow site, which was tried afterwards, its +1/0 level was 0.43 eV too low (13%), and its 0/−1 level 0.92 eV too high (28%). Against 46 measured levels of main-group defects in bulk crystals, placed in the middle of such stacks' channels, HSE06 gave a value for 43, and was 0.13 eV off on average (7% of the gap). That missed our marks, but beat predicting no change between like cases. Against 24 measured levels of transition metals placed likewise, HSE06 was 0.18 eV off on average (13% of the gap). That passed our check. Against 9 measured levels in insulators, which are less surely assigned, HSE06 gave a value for 7, and was 0.54 eV off on average (8% of the insulator's calculated gap), mostly too low. That missed our marks, but beat predicting no change between like cases. Against 36 measured valence offsets at insulators, HSE06 was 0.73 eV off on average (36% of their size), mostly too low. That missed our marks, but beat predicting no change between like cases. HSE06's isotropic hyperfine couplings were a median of 22% from 9 measured ones. That missed our marks, but beat predicting no change between like cases. A 4×4 k-mesh moved r²SCAN's formation energies of seven defects by up to 0.03 eV (about 1%) in a stack on Si that is 12 Å wide, and a Si vacancy's by 0.18 eV (about 5%) in one of 11 Å. The search for forms had one round unless the method says two, and it can miss a lower one, above all in a glass. After one round, a harder search put some charge over 0.1 eV lower in r²SCAN in 18 of 70 random defects, by 0.55 eV on average (19% of those formation energies) and up to 1.3. After two, a third round did so in 8 of 50 others, by 0.47 eV on average (23% of those formation energies) and up to 1.0. A state with fewer than two unpaired electrons had our DFT code's light search for lower electronic states, and its standard one lowered none of 180 such states. In 139 defects, VASP's r²SCAN levels on the same structures differed by 0.02 eV on average (0.8% of the first layer's HSE06 gap).", "conventions": "Edges, levels and orbitals count from each functional's own valence edge of 4H-SiC, where that layer comes nearest to the defect. A formation energy has the Fermi level there, and exchanges atoms with graphite. A solid element has its r²SCAN structure, a dense k-mesh, and no spin unless it's Cr, Mn, Fe, Co or Ni. Atoms keep their numbers in the clean stack. The near atoms' places count from the defect's centre, with z across the layers. Each is at its periodic image nearest that, so a bond may cross the cell's edge. An IAO charge is an atom's charge in our DFT code's intrinsic atomic orbitals. A distortion includes any shift of whole layers against each other, which so small a cell can exaggerate.", "band_edges_eV": {"HSE06": {"4H-SiC": {"valence": 0.0, "conduction": 3.13}, "amorphous SiO₂": {"valence": -2.13, "conduction": 5.34}}, "HISS": {"4H-SiC": {"valence": 0.0, "conduction": 3.67}, "amorphous SiO₂": {"valence": -2.46, "conduction": 6.09}}, "TASK": {"4H-SiC": {"valence": 0.0, "conduction": 2.96}, "amorphous SiO₂": {"valence": -1.95, "conduction": 6.55}}, "r²SCAN": {"4H-SiC": {"valence": 0.0, "conduction": 2.6}, "amorphous SiO₂": {"valence": -1.71, "conduction": 4.65}}, "G₀W₀ from HSE06, in the bulk crystal, on HSE06's scale, with no like correction to the defect's levels": {"known_error": "G₀W₀'s edges aren't shown to be better than the hybrids'. It has no vertex terms or vibrations, its gap of Si is 1.41 eV, or 26% over the 1.12 measured at room temperature, and a start from r²SCAN made seven crystals' gaps 6 to 15% narrower.", "4H-SiC": {"valence": -0.68, "conduction": 3.01}}}, "lowest held charges as the Fermi level rises through the gap of 4H-SiC": {"HSE06": ["+2", "+1", "0", "−1", "−2"], "HISS": ["+2", "+1", "0", "−1", "−2"], "TASK": ["+2", "+1", "0", "−1", "−2"], "r²SCAN": ["+2", "+1", "0", "−1", "−2"]}, "charge_transition_levels": [{"charges": "+2/+1", "eV": {"HSE06": 0.9, "HISS": 1.05, "TASK": 0.82, "r²SCAN": 0.58}, "against 4H-SiC": {"in the gap": ["HSE06", "HISS", "TASK", "r²SCAN"]}, "in_HSE06": {"both_charges_can_be_the_lowest": true, "mass_weighted_distortion_angstrom_root_u": 1.7, "from the edges of 4H-SiC, eV": {"over_valence": 0.9, "under_conduction": 2.23}, "from the edges of amorphous SiO₂, eV": {"over_valence": 3.04, "under_conduction": 4.44}, "at the fixed atoms of charge +2": {"vertical_level_eV": 1.46, "relaxation_energy_eV": 0.56}, "at the fixed atoms of charge +1": {"vertical_level_eV": 0.35, "relaxation_energy_eV": 0.55}, "eV in a cell of twice the area": 0.9}}, {"charges": "+1/0", "eV": {"HSE06": 1.6, "HISS": 1.81, "TASK": 1.34, "r²SCAN": 1.19}, "against 4H-SiC": {"in the gap": ["HSE06", "HISS", "TASK", "r²SCAN"]}, "in_HSE06": {"both_charges_can_be_the_lowest": true, "mass_weighted_distortion_angstrom_root_u": 10.0, "note": "The two charges differ in their bonds, so the distortion and any relaxation energy include that rebonding, which may have a barrier.", "from the edges of 4H-SiC, eV": {"over_valence": 1.6, "under_conduction": 1.53}, "from the edges of amorphous SiO₂, eV": {"over_valence": 3.73, "under_conduction": 3.74}, "at the fixed atoms of charge +1": {"vertical_level_eV": 2.15, "relaxation_energy_eV": 0.55}, "at the fixed atoms of charge 0": {"vertical_level_eV": 1.03, "relaxation_energy_eV": 0.57}, "eV in a cell of twice the area": 1.62}}, {"charges": "0/−1", "eV": {"HSE06": 2.34, "HISS": 2.88, "TASK": 2.03, "r²SCAN": 2.04}, "against 4H-SiC": {"in the gap": ["HSE06", "HISS", "TASK", "r²SCAN"]}, "in_HSE06": {"both_charges_can_be_the_lowest": true, "mass_weighted_distortion_angstrom_root_u": 11.7, "note": "The two charges differ in their bonds, so the distortion and any relaxation energy include that rebonding, which may have a barrier.", "from the edges of 4H-SiC, eV": {"over_valence": 2.34, "under_conduction": 0.79}, "from the edges of amorphous SiO₂, eV": {"over_valence": 4.48, "under_conduction": 3.0}, "at the fixed atoms of charge 0": {"vertical_level_eV": 3.11, "relaxation_energy_eV": 0.76}, "at the fixed atoms of charge −1": {"vertical_level_eV": 1.34, "relaxation_energy_eV": 1.01}, "eV in a cell of twice the area": 2.36}}, {"charges": "−1/−2", "eV": {"HSE06": 2.79, "HISS": 3.26, "TASK": 2.45, "r²SCAN": 2.38}, "against 4H-SiC": {"in the gap": ["HSE06", "HISS", "TASK", "r²SCAN"]}, "in_HSE06": {"both_charges_can_be_the_lowest": true, "mass_weighted_distortion_angstrom_root_u": 1.1, "from the edges of 4H-SiC, eV": {"over_valence": 2.79, "under_conduction": 0.34}, "from the edges of amorphous SiO₂, eV": {"over_valence": 4.92, "under_conduction": 2.55}, "at the fixed atoms of charge −1": {"vertical_level_eV": 3.18, "relaxation_energy_eV": 0.39}, "at the fixed atoms of charge −2": {"vertical_level_eV": 2.34, "relaxation_energy_eV": 0.45}, "eV in a cell of twice the area": 2.8}}], "U = E(q+1) + E(q−1) − 2E(q), in eV, by q": {"+1": {"HSE06": 0.7, "HISS": 0.76, "TASK": 0.52, "r²SCAN": 0.6}, "0": {"HSE06": 0.74, "HISS": 1.06, "TASK": 0.69, "r²SCAN": 0.85}, "−1": {"HSE06": 0.45, "HISS": 0.38, "TASK": 0.42, "r²SCAN": 0.34}}, "charge_states": [{"charge": "+2", "formation_energy_eV": {"HSE06": 4.05, "HISS": 3.73, "r²SCAN": 4.59}, "in_HSE06": {"net_spin_moment_mu_B": 0, "atoms": [{"atom": "C248", "bonds_angstrom": {"C70": 1.257, "Si51": 1.885, "Si71": 1.895}, "bond_angles_degrees": [110.4, 113.6, 135.9], "iao_charge": -0.3}, {"atom": "Si51", "bonds_angstrom": {"C38": 1.842, "C52": 1.846, "C64": 1.854, "C248": 1.885}, "bond_angles_degrees": [94.9, 95.4, 112.8, 113.8, 116.1, 119.6], "iao_charge": 1.11, "iao_charge_in_the_clean_stack": 1.05}, {"atom": "C70", "bonds_angstrom": {"C248": 1.257, "Si83": 1.885, "Si69": 1.915}, "bond_angles_degrees": [108.7, 114.9, 136.3], "iao_charge": -0.28, "iao_charge_in_the_clean_stack": -1.05}, {"atom": "Si71", "bonds_angstrom": {"C58": 1.841, "C72": 1.847, "C90": 1.854, "C248": 1.895}, "bond_angles_degrees": [94.8, 95.8, 113.2, 114.7, 115.9, 118.3], "iao_charge": 1.11, "iao_charge_in_the_clean_stack": 1.05}], "new_bonds_angstrom": {"Si51–C248": 1.89, "C70–C248": 1.26, "Si71–C248": 1.89}, "broken_bonds_angstrom": {"Si51–C70": 2.65, "C70–Si71": 2.61}, "largest_move_of_a_host_atom_angstrom": {"within 5 Å": 0.63, "beyond": 0.1}, "localised_orbitals": [{"eV": 1.37, "spin": "both", "filling": 0.0, "share_on_the_near_atoms": 0.79, "largest_shares": {"C248": 0.4, "C70": 0.13}}, {"eV": 1.43, "spin": "both", "filling": 0.0, "share_on_the_near_atoms": 0.77, "largest_shares": {"C70": 0.42, "C248": 0.12}}], "included_correction_for_periodic_images_eV": 0.29, "near_atoms_angstrom": {"C76": [-0.36, -0.37, 0.53], "Si69": [1.44, -0.03, 0.6], "Si63": [-1.2, 0.29, -1.03], "Si75": [-0.35, -2.28, 0.54], "C70": [1.21, 1.83, 0.98], "Si95": [-1.23, 0.27, 2.09], "C50": [2.35, -0.33, -0.97], "C44": [-0.31, -0.31, -2.55], "C64": [-1.19, 2.2, -1.04], "Si37": [1.47, 0.28, -2.53], "C248": [1.71, 2.5, 0.05], "C56": [-2.97, -0.32, -1.02], "C82": [2.37, -0.39, 2.13], "Si51": [0.49, 2.93, -1.32], "C62": [-1.21, -2.85, -1.01], "C66": [1.46, -2.86, 0.55], "C96": [-1.28, 2.17, 2.09], "Si83": [0.41, 2.85, 2.35], "C38": [1.49, 2.18, -2.67], "Si71": [3.52, 2.93, 0.45], "C58": [4.19, 2.18, -1.1], "C52": [0.56, 4.76, -1.04], "C90": [4.11, 2.18, 2.03], "C72": [3.27, 4.76, 0.5]}}, "change of HSE06's formation energy in a cell of twice the area, eV": 0.02, "higher_forms_without_the_electronic_search": {"r²SCAN": [{"eV_higher": 0.05, "net_spin_moment_mu_B": 0, "new_bonds_angstrom": {"Si51–C248": 1.88, "Si69–C248": 1.91, "C70–C248": 1.26}, "broken_bonds_angstrom": {"Si51–C70": 2.65, "Si69–C70": 2.6}}, {"eV_higher": 0.09, "net_spin_moment_mu_B": 0, "new_bonds_angstrom": {"Si83–C248": 1.88, "Si95–C248": 1.89, "C96–C248": 1.26}, "broken_bonds_angstrom": {"Si83–C96": 2.62, "Si95–C96": 2.64}}, {"eV_higher": 0.58, "net_spin_moment_mu_B": 0, "new_bonds_angstrom": {"Si63–C248": 1.96, "Si69–C248": 2.02, "C76–C248": 1.24, "Si95–C248": 2.04}, "broken_bonds_angstrom": {"Si63–C76": 2.52, "Si69–C76": 2.42, "C76–Si95": 2.4}}, {"eV_higher": 1.13, "net_spin_moment_mu_B": 0, "new_bonds_angstrom": {"C66–Si69": 2.17, "Si69–C248": 1.73, "C70–C248": 1.45, "C76–C248": 1.47}, "broken_bonds_angstrom": {"Si69–C70": 2.78, "Si69–C76": 2.39}}, {"eV_higher": 1.18, "net_spin_moment_mu_B": 0, "new_bonds_angstrom": {"C70–C248": 1.4, "Si83–C248": 1.73, "C96–C248": 1.42}, "broken_bonds_angstrom": {"C70–Si83": 2.85, "C96–Si111": 2.5}}]}}, {"charge": "+1", "formation_energy_eV": {"HSE06": 4.95, "HISS": 4.78, "r²SCAN": 5.17}, "in_HSE06": {"net_spin_moment_mu_B": 1, "atoms": [{"atom": "C248", "bonds_angstrom": {"C70": 1.307, "Si51": 1.828, "Si71": 1.829}, "bond_angles_degrees": [110.7, 112.8, 136.5], "iao_charge": -0.49}, {"atom": "C70", "bonds_angstrom": {"C248": 1.307, "Si83": 1.83, "Si69": 1.839}, "bond_angles_degrees": [110.3, 113.0, 136.7], "iao_charge": -0.42, "iao_charge_in_the_clean_stack": -1.05}, {"atom": "Si51", "bonds_angstrom": {"C248": 1.828, "C52": 1.84, "C38": 1.868, "C64": 1.873}, "bond_angles_degrees": [95.1, 99.4, 113.1, 113.8, 114.2, 118.8], "iao_charge": 1.1, "iao_charge_in_the_clean_stack": 1.05}, {"atom": "Si71", "bonds_angstrom": {"C248": 1.829, "C58": 1.838, "C72": 1.87, "C90": 1.875}, "bond_angles_degrees": [95.1, 99.3, 112.3, 114.2, 115.7, 117.5], "iao_charge": 1.1, "iao_charge_in_the_clean_stack": 1.05}], "new_bonds_angstrom": {"Si51–C248": 1.83, "C70–C248": 1.31, "Si71–C248": 1.83}, "broken_bonds_angstrom": {"Si51–C70": 2.63, "C70–Si71": 2.6}, "largest_move_of_a_host_atom_angstrom": {"within 5 Å": 0.65, "beyond": 0.1}, "hirshfeld_spins": {"C248": 0.31, "C70": 0.25, "Si83": 0.05, "Si71": 0.05}, "hyperfine_couplings_MHz": [{"atom": "C248", "isotope": "C-13", "isotropic": 23.4, "principal_values": [-22.8, -16.2, 109.2]}, {"atom": "C70", "isotope": "C-13", "isotropic": 9.2, "principal_values": [-30.8, -20.4, 78.8]}, {"atom": "Si83", "isotope": "Si-29", "isotropic": -56.7, "principal_values": [-69.8, -50.6, -49.8]}, {"atom": "Si69", "isotope": "Si-29", "isotropic": -57.2, "principal_values": [-68.8, -51.8, -51.0]}], "localised_orbitals": [{"eV": 0.46, "spin": "up", "filling": 1.0, "share_on_the_near_atoms": 0.78, "largest_shares": {"C248": 0.29, "C70": 0.24, "C52": 0.05}}, {"eV": 2.03, "spin": "up", "filling": 0.0, "share_on_the_near_atoms": 0.77, "largest_shares": {"C70": 0.31, "C248": 0.22}}, {"eV": 2.35, "spin": "down", "filling": 0.0, "share_on_the_near_atoms": 0.76, "largest_shares": {"C70": 0.3, "C248": 0.2, "Si71": 0.05}}, {"eV": 2.49, "spin": "down", "filling": 0.0, "share_on_the_near_atoms": 0.75, "largest_shares": {"C248": 0.28, "C70": 0.22}}], "included_correction_for_periodic_images_eV": 0.07, "near_atoms_angstrom": {"C76": [-0.34, -0.38, 0.55], "Si63": [-1.18, 0.31, -1.01], "Si69": [1.47, 0.02, 0.65], "Si75": [-0.34, -2.27, 0.54], "C70": [1.2, 1.81, 1.0], "Si95": [-1.23, 0.27, 2.09], "C50": [2.36, -0.32, -0.95], "C44": [-0.29, -0.3, -2.54], "C64": [-1.18, 2.22, -1.03], "Si37": [1.48, 0.31, -2.5], "C248": [1.72, 2.53, 0.05], "C56": [-2.96, -0.31, -1.02], "C62": [-1.21, -2.83, -1.01], "C82": [2.39, -0.44, 2.16], "Si51": [0.52, 2.98, -1.25], "C66": [1.46, -2.88, 0.56], "C96": [-1.33, 2.16, 2.11], "Si83": [0.38, 2.8, 2.29], "C38": [1.49, 2.2, -2.65], "Si71": [3.48, 2.88, 0.4], "C58": [4.24, 2.18, -1.12], "C52": [0.54, 4.81, -1.07], "C90": [4.1, 2.16, 2.02], "C72": [3.28, 4.74, 0.48]}}, "change of HSE06's formation energy in a cell of twice the area, eV": 0.02, "higher_forms_without_the_electronic_search": {"HSE06": [{"eV_higher": 0.09, "net_spin_moment_mu_B": 1, "new_bonds_angstrom": {"Si63–C248": 1.83, "Si69–C248": 1.83, "C76–C248": 1.3}, "broken_bonds_angstrom": {"Si63–C76": 2.62, "Si69–C76": 2.56}}], "r²SCAN": [{"eV_higher": 0.05, "net_spin_moment_mu_B": 1, "new_bonds_angstrom": {"Si51–C248": 1.83, "Si69–C248": 1.84, "C70–C248": 1.31}, "broken_bonds_angstrom": {"Si51–C70": 2.61, "Si69–C70": 2.61}}, {"eV_higher": 0.09, "net_spin_moment_mu_B": 1, "new_bonds_angstrom": {"Si51–C248": 1.83, "C70–C248": 1.31, "Si83–C248": 1.83}, "broken_bonds_angstrom": {"Si51–C70": 2.6, "C70–Si83": 2.61}}, {"eV_higher": 1.15, "net_spin_moment_mu_B": 1, "new_bonds_angstrom": {"Si69–C248": 1.7, "C70–C248": 1.5, "C76–C248": 1.53}, "broken_bonds_angstrom": {"Si69–C70": 2.74, "Si69–C76": 2.41}}, {"eV_higher": 1.25, "net_spin_moment_mu_B": 1, "new_bonds_angstrom": {"C70–C248": 1.46, "Si83–C248": 1.68, "C96–C248": 1.53}, "broken_bonds_angstrom": {"C70–Si83": 2.79}}]}}, {"charge": "0", "formation_energy_eV": {"HSE06": 6.55, "HISS": 6.59, "r²SCAN": 6.36}, "in_HSE06": {"net_spin_moment_mu_B": 2, "atoms": [{"atom": "C248", "bonds_angstrom": {"C76": 1.359, "Si63": 1.781, "Si69": 1.783}, "bond_angles_degrees": [109.9, 110.9, 138.7], "iao_charge": -0.64}, {"atom": "C76", "bonds_angstrom": {"C248": 1.359, "Si75": 1.78, "Si95": 1.782}, "bond_angles_degrees": [108.5, 114.6, 136.9], "iao_charge": -0.61, "iao_charge_in_the_clean_stack": -1.07}, {"atom": "Si63", "bonds_angstrom": {"C248": 1.781, "C44": 1.852, "C64": 1.861, "C56": 1.882}, "bond_angles_degrees": [96.9, 100.5, 111.6, 113.3, 116.1, 117.1], "iao_charge": 1.1, "iao_charge_in_the_clean_stack": 1.07}, {"atom": "Si69", "bonds_angstrom": {"C248": 1.783, "C50": 1.848, "C70": 1.862, "C82": 1.882}, "bond_angles_degrees": [97.0, 99.2, 112.6, 112.6, 116.8, 117.2], "iao_charge": 1.1, "iao_charge_in_the_clean_stack": 1.07}], "new_bonds_angstrom": {"Si63–C248": 1.78, "Si69–C248": 1.78, "C76–C248": 1.36}, "broken_bonds_angstrom": {"Si63–C76": 2.6, "Si69–C76": 2.58}, "largest_move_of_a_host_atom_angstrom": {"within 5 Å": 0.67, "beyond": 0.11}, "hirshfeld_spins": {"C248": 0.54, "C76": 0.54, "Si75": 0.12, "Si95": 0.1}, "hyperfine_couplings_MHz": [{"atom": "C248", "isotope": "C-13", "isotropic": 18.2, "principal_values": [-14.7, -1.7, 71.0]}, {"atom": "C76", "isotope": "C-13", "isotropic": 12.0, "principal_values": [-19.5, -6.3, 61.9]}, {"atom": "Si95", "isotope": "Si-29", "isotropic": -46.7, "principal_values": [-56.7, -42.0, -41.5]}, {"atom": "Si75", "isotope": "Si-29", "isotropic": -44.0, "principal_values": [-51.0, -41.7, -39.3]}], "localised_orbitals": [{"eV": 0.99, "spin": "up", "filling": 1.0, "share_on_the_near_atoms": 0.78, "largest_shares": {"C76": 0.41, "C248": 0.11}}, {"eV": 1.16, "spin": "up", "filling": 1.0, "share_on_the_near_atoms": 0.81, "largest_shares": {"C248": 0.42, "C76": 0.12}}, {"eV": 3.08, "spin": "down", "filling": 0.0, "share_on_the_near_atoms": 0.64, "largest_shares": {"C76": 0.33, "C248": 0.07, "Si75": 0.05}}, {"eV": 3.34, "spin": "down", "filling": 0.0, "share_on_the_near_atoms": 0.66, "largest_shares": {"C248": 0.33, "C76": 0.08}}], "included_correction_for_periodic_images_eV": 0.0, "near_atoms_angstrom": {"C248": [0.0, 0.0, 0.0], "C76": [-0.58, -0.72, 1.0], "Si63": [-1.2, 0.42, -1.25], "Si69": [1.68, 0.41, 0.44], "Si75": [-0.36, -2.45, 0.64], "Si95": [-1.32, 0.26, 2.29], "C44": [-0.28, -0.3, -2.69], "C50": [2.48, -0.32, -1.06], "C70": [1.53, 2.26, 0.5], "C64": [-1.21, 2.28, -1.1], "Si37": [1.51, 0.3, -2.55], "Si51": [0.6, 2.84, -1.05], "C56": [-2.92, -0.31, -1.03], "C82": [2.34, -0.32, 2.04], "C96": [-1.21, 2.13, 2.05], "C62": [-1.19, -2.87, -1.0], "C66": [1.46, -2.88, 0.54]}}, "change of HSE06's formation energy in a cell of twice the area, eV": 0.04, "higher_forms_without_the_electronic_search": {"r²SCAN": [{"eV_higher": 0.07, "net_spin_moment_mu_B": 2, "new_bonds_angstrom": {"Si69–C248": 1.78, "Si75–C248": 1.77, "C76–C248": 1.36}, "broken_bonds_angstrom": {"Si69–C76": 2.62, "Si75–C76": 2.59}}, {"eV_higher": 0.36, "net_spin_moment_mu_B": 0, "new_bonds_angstrom": {"Si65–C248": 2.03, "C70–C248": 1.37, "Si71–C248": 1.86, "Si83–C248": 1.82}, "broken_bonds_angstrom": {"C70–Si71": 2.47, "C70–Si83": 2.57}}, {"eV_higher": 0.4, "net_spin_moment_mu_B": 0, "new_bonds_angstrom": {"Si63–C248": 1.79, "Si69–C248": 1.79, "C76–C248": 1.34}, "broken_bonds_angstrom": {"Si63–C76": 2.68, "Si69–C76": 2.5}}, {"eV_higher": 0.46, "net_spin_moment_mu_B": 0, "new_bonds_angstrom": {"Si69–C248": 2.02, "Si75–C248": 1.91, "C76–C248": 1.36, "Si95–C248": 1.8}, "broken_bonds_angstrom": {"C76–Si95": 2.84}}, {"eV_higher": 0.49, "net_spin_moment_mu_B": 0, "new_bonds_angstrom": {"Si69–C248": 1.73, "C70–C248": 1.37, "Si83–C248": 1.87}, "broken_bonds_angstrom": {"Si69–C70": 2.85}}, {"eV_higher": 0.83, "net_spin_moment_mu_B": 0, "new_bonds_angstrom": {"Si63–C248": 1.87, "Si69–C248": 1.9, "C76–C248": 1.36, "Si95–C248": 1.89}, "broken_bonds_angstrom": {"Si63–C76": 2.86}}]}}, {"charge": "−1", "formation_energy_eV": {"HSE06": 8.9, "HISS": 9.47, "r²SCAN": 8.4}, "in_HSE06": {"net_spin_moment_mu_B": 1, "atoms": [{"atom": "C248", "bonds_angstrom": {"C70": 1.413, "Si83": 1.723, "Si65": 1.96}, "bond_angles_degrees": [102.9, 126.0, 131.0], "iao_charge": -0.7}, {"atom": "C70", "bonds_angstrom": {"C248": 1.413, "Si69": 1.837, "Si51": 1.856, "Si71": 1.86}, "bond_angles_degrees": [83.6, 85.8, 116.5, 118.3, 119.0, 124.4], "iao_charge": -0.8, "iao_charge_in_the_clean_stack": -1.05}, {"atom": "Si83", "bonds_angstrom": {"C248": 1.723, "C102": 1.858, "C96": 1.86, "C84": 1.884}, "bond_angles_degrees": [84.0, 108.7, 109.7, 115.7, 116.5, 117.0], "iao_charge": 1.02, "iao_charge_in_the_clean_stack": 1.05}], "new_bonds_angstrom": {"Si65–C248": 1.96, "C70–C248": 1.41, "Si83–C248": 1.72}, "broken_bonds_angstrom": {"C70–Si83": 2.86}, "largest_move_of_a_host_atom_angstrom": {"within 5 Å": 0.5, "beyond": 0.12}, "hirshfeld_spins": {"C248": 0.37, "C70": 0.1, "Si83": 0.07}, "hyperfine_couplings_MHz": [{"atom": "C248", "isotope": "C-13", "isotropic": 32.1, "principal_values": [-15.1, -13.9, 125.5]}, {"atom": "Si51", "isotope": "Si-29", "isotropic": -46.8, "principal_values": [-52.8, -45.0, -42.5]}, {"atom": "Si71", "isotope": "Si-29", "isotropic": -30.9, "principal_values": [-36.3, -29.6, -26.8]}, {"atom": "Si83", "isotope": "Si-29", "isotropic": 28.3, "principal_values": [26.5, 27.2, 31.0]}], "localised_orbitals": [{"eV": 1.05, "spin": "up", "filling": 1.0, "share_on_the_near_atoms": 0.72, "largest_shares": {"C248": 0.26, "C70": 0.1, "Si65": 0.06, "Si83": 0.06}}, {"eV": 1.21, "spin": "down", "filling": 1.0, "share_on_the_near_atoms": 0.73, "largest_shares": {"C248": 0.27, "C70": 0.1, "Si65": 0.06, "Si83": 0.06}}, {"eV": 1.46, "spin": "up", "filling": 1.0, "share_on_the_near_atoms": 0.78, "largest_shares": {"C248": 0.36, "C70": 0.13}}, {"eV": 3.17, "spin": "down", "filling": 0.0, "share_on_the_near_atoms": 0.7, "largest_shares": {"C248": 0.31, "C70": 0.09}}], "included_correction_for_periodic_images_eV": 0.08, "near_atoms_angstrom": {"C76": [-0.31, -0.34, 0.54], "Si63": [-1.18, 0.28, -1.01], "Si69": [1.5, 0.2, 0.48], "Si75": [-0.29, -2.26, 0.55], "Si95": [-1.21, 0.3, 2.07], "C44": [-0.28, -0.35, -2.55], "C70": [1.69, 2.0, 0.11], "C50": [2.4, -0.43, -1.03], "C64": [-1.17, 2.17, -1.03], "Si37": [1.51, 0.24, -2.54], "Si51": [0.62, 2.77, -1.19], "C82": [2.33, -0.33, 2.07], "C56": [-2.95, -0.35, -1.02], "C62": [-1.19, -2.88, -1.0], "C96": [-1.31, 2.18, 2.14], "C66": [1.45, -2.95, 0.56], "C248": [1.23, 3.03, 0.96], "Si83": [0.34, 2.98, 2.43], "Si71": [3.35, 2.78, 0.39], "C102": [1.4, 2.19, 3.74], "Si65": [1.41, 4.96, 0.62], "C84": [0.42, 4.86, 2.31]}}, "change of HSE06's formation energy in a cell of twice the area, eV": 0.05, "higher_forms_without_the_electronic_search": {"r²SCAN": [{"eV_higher": 0.11, "net_spin_moment_mu_B": 1, "new_bonds_angstrom": {"Si51–C248": 1.78, "Si65–C248": 2.04, "C70–C248": 1.43, "Si71–C248": 1.78}, "broken_bonds_angstrom": {"Si51–C70": 2.58, "C70–Si71": 2.52}}, {"eV_higher": 0.23, "net_spin_moment_mu_B": 1, "new_bonds_angstrom": {"Si69–C248": 1.86, "Si75–C248": 1.91, "C76–C248": 1.43, "Si95–C248": 1.76}, "broken_bonds_angstrom": {"C76–Si95": 2.83}}, {"eV_higher": 0.33, "net_spin_moment_mu_B": 1, "new_bonds_angstrom": {"Si51–C248": 1.79, "Si69–C248": 1.89, "C70–C248": 1.42, "Si71–C248": 1.8}, "broken_bonds_angstrom": {"Si51–C70": 2.63, "C70–Si71": 2.59}}, {"eV_higher": 0.37, "net_spin_moment_mu_B": 1, "new_bonds_angstrom": {"Si63–C248": 1.76, "Si69–C248": 1.76, "C76–C248": 1.4}, "broken_bonds_angstrom": {"Si63–C76": 2.63, "Si69–C76": 2.57}}, {"eV_higher": 0.47, "net_spin_moment_mu_B": 1, "new_bonds_angstrom": {"Si63–C248": 1.76, "C76–C248": 1.4, "Si95–C248": 1.76}, "broken_bonds_angstrom": {"Si63–C76": 2.59, "C76–Si95": 2.6}}, {"eV_higher": 0.62, "net_spin_moment_mu_B": 1, "new_bonds_angstrom": {"Si63–C248": 1.78, "Si69–C248": 1.79, "C76–C248": 1.41, "Si95–C248": 1.97}, "broken_bonds_angstrom": {"Si63–C76": 2.6, "Si69–C76": 2.59}}, {"eV_higher": 1.42, "net_spin_moment_mu_B": 1, "new_bonds_angstrom": {"Si69–C248": 2.14, "C70–C248": 1.56, "Si83–Si111": 2.62, "Si83–C248": 1.71, "C96–C248": 1.66}, "broken_bonds_angstrom": {"C70–Si83": 2.7}}]}}, {"charge": "−2", "formation_energy_eV": {"HSE06": 11.69, "HISS": 12.73, "r²SCAN": 10.78}, "in_HSE06": {"net_spin_moment_mu_B": 0, "atoms": [{"atom": "C248", "bonds_angstrom": {"C70": 1.467, "Si83": 1.697, "Si65": 1.905, "Si71": 2.019}, "bond_angles_degrees": [61.0, 91.0, 102.8, 126.2, 129.1, 138.8], "iao_charge": -0.98}, {"atom": "C70", "bonds_angstrom": {"C248": 1.467, "Si69": 1.796, "Si51": 1.809, "Si71": 1.831}, "bond_angles_degrees": [74.6, 87.2, 116.2, 119.4, 121.4, 123.6], "iao_charge": -0.88, "iao_charge_in_the_clean_stack": -1.05}, {"atom": "Si83", "bonds_angstrom": {"C248": 1.697, "C102": 1.87, "C96": 1.873, "C84": 1.885}, "bond_angles_degrees": [85.2, 108.5, 113.7, 114.0, 115.8, 116.3], "iao_charge": 1.03, "iao_charge_in_the_clean_stack": 1.05}], "new_bonds_angstrom": {"Si65–C248": 1.91, "C70–C248": 1.47, "Si71–C248": 2.02, "Si83–C248": 1.7}, "broken_bonds_angstrom": {"C70–Si83": 2.86}, "largest_move_of_a_host_atom_angstrom": {"within 5 Å": 0.55, "beyond": 0.13}, "localised_orbitals": [{"eV": 1.61, "spin": "both", "filling": 1.0, "share_on_the_near_atoms": 0.73, "largest_shares": {"C248": 0.25, "C70": 0.13, "Si83": 0.07, "Si65": 0.06}}, {"eV": 2.42, "spin": "both", "filling": 1.0, "share_on_the_near_atoms": 0.76, "largest_shares": {"C248": 0.33, "C70": 0.12, "Si71": 0.05}}], "included_correction_for_periodic_images_eV": 0.3, "near_atoms_angstrom": {"C76": [-0.31, -0.35, 0.54], "Si63": [-1.17, 0.28, -1.0], "Si69": [1.51, 0.2, 0.47], "Si75": [-0.28, -2.26, 0.55], "Si95": [-1.21, 0.3, 2.07], "C70": [1.69, 1.94, 0.07], "C44": [-0.28, -0.35, -2.55], "C50": [2.41, -0.44, -1.04], "C64": [-1.18, 2.17, -1.02], "Si37": [1.52, 0.25, -2.53], "Si51": [0.63, 2.75, -1.15], "C56": [-2.95, -0.35, -1.02], "C82": [2.33, -0.33, 2.08], "C62": [-1.18, -2.88, -1.0], "C96": [-1.3, 2.18, 2.14], "C66": [1.46, -2.94, 0.55], "C248": [1.34, 3.03, 0.99], "Si83": [0.38, 2.97, 2.39], "Si71": [3.27, 2.79, 0.45], "C102": [1.39, 2.18, 3.76], "Si65": [1.43, 4.89, 0.62], "C84": [0.42, 4.85, 2.31]}}, "change of HSE06's formation energy in a cell of twice the area, eV": 0.06, "higher_forms_without_the_electronic_search": {"HSE06": [{"eV_higher": 0.1, "net_spin_moment_mu_B": 0, "new_bonds_angstrom": {"Si79–C248": 1.83, "Si83–C248": 1.81, "Si93–C96": 1.91, "Si95–C248": 1.79, "C96–C248": 1.47}, "broken_bonds_angstrom": {"Si95–C96": 2.89}}], "r²SCAN": [{"eV_higher": 0.1, "net_spin_moment_mu_B": 0, "new_bonds_angstrom": {"Si79–C248": 1.84, "Si83–C248": 1.81, "Si93–C96": 1.92, "Si95–C248": 1.79, "C96–C248": 1.47}, "broken_bonds_angstrom": {"Si95–C96": 2.89}}, {"eV_higher": 0.13, "net_spin_moment_mu_B": 0, "new_bonds_angstrom": {"Si51–C248": 1.7, "Si65–C248": 1.92, "C70–C248": 1.47, "Si71–C248": 2.0}, "broken_bonds_angstrom": {"Si51–C70": 2.87}}, {"eV_higher": 0.33, "net_spin_moment_mu_B": 0, "new_bonds_angstrom": {"Si51–C248": 1.93, "Si65–C248": 1.92, "C70–C248": 1.47, "Si71–C248": 1.7}, "broken_bonds_angstrom": {"C70–Si71": 2.84}}, {"eV_higher": 0.39, "net_spin_moment_mu_B": 0, "new_bonds_angstrom": {"Si69–C248": 1.85, "Si75–C248": 1.87, "C76–C248": 1.5, "Si95–C248": 1.73}, "broken_bonds_angstrom": {"C76–Si95": 2.88}}, {"eV_higher": 0.53, "net_spin_moment_mu_B": 0, "new_bonds_angstrom": {"Si63–C248": 1.88, "Si75–C248": 1.86, "C76–C248": 1.5, "Si95–C248": 1.72}, "broken_bonds_angstrom": {"C76–Si95": 2.89}}, {"eV_higher": 0.83, "net_spin_moment_mu_B": 0, "new_bonds_angstrom": {"Si51–C248": 1.71, "Si69–C248": 1.88, "C70–C248": 1.49, "Si71–C248": 1.87}, "broken_bonds_angstrom": {"Si51–C70": 2.87}}, {"eV_higher": 1.18, "net_spin_moment_mu_B": 0, "new_bonds_angstrom": {"Si63–C248": 1.85, "Si69–C248": 1.72, "C76–C248": 1.48, "Si95–C248": 1.86}, "broken_bonds_angstrom": {"Si69–C76": 2.85}}, {"eV_higher": 1.71, "net_spin_moment_mu_B": 0, "new_bonds_angstrom": {"Si69–C248": 2.14, "C70–C248": 1.57, "Si83–Si111": 2.39, "Si83–C248": 1.73, "C96–C248": 1.63}, "broken_bonds_angstrom": {"C70–Si83": 2.76, "Si83–C96": 2.29}}]}}], "to_add_to_HSE06's_formation_energies_eV": {"with C from 4H-SiC that is in equilibrium with the element Si": 0.55}, "charges_tried_and_not_held": {"r²SCAN": {"+4": "a hole lay in the stack's own filled states, wholly or in part", "+3": "a hole lay in the stack's own filled states, wholly or in part"}}, "agreement_of_the_functionals": {"formation_energies_of_one_sign": "5 of 5"}, "run_times": ["r²SCAN relaxation in our DFT code, 59 runs (247 to 248 atoms): 31 to 1,063 s each on 16 vCPUs (AMD EPYC, AMD EPYC 9755, Intel Xeon, Intel Xeon 6975P-C).", "search of the defect's forms with the learned potential PET-MAD, 2 runs (248 atoms): 413 to 486 s each on 16 vCPUs (AMD EPYC, Intel Xeon).", "r²SCAN single point with a search for lower states in our DFT code, 6 runs (247 to 248 atoms): 78 to 330 s each on 16 vCPUs (AMD EPYC, Intel Xeon).", "r²SCAN rough single points on the proposed forms in our DFT code, 8 runs (248 atoms): 68 to 215 s each on 16 vCPUs (AMD EPYC, AMD EPYC 9755, Intel Xeon, Intel Xeon 6975P-C).", "relaxations with a learned potential, and not DFT, 10 runs (248 atoms): 4 to 14 s each on one shared H100.", "HSE06 relaxation in our DFT code, 10 runs (247 to 248 atoms): 158 to 925 s each on 16 vCPUs (AMD EPYC, Intel Xeon).", "HSE06 single point with a search for lower states in our DFT code (247 atoms): 29 s on one H200.", "HSE06 single point with a search for lower states in our DFT code, 5 runs (248 atoms): 657 to 3,899 s each on 16 vCPUs (AMD EPYC, Intel Xeon).", "HISS single point with a search for lower states in our DFT code, 5 runs (248 atoms): 42 to 84 s each on one H100.", "HISS single point with a search for lower states in our DFT code (247 atoms): 47 s on one H200.", "TASK single point with a search for lower states in our DFT code, 5 runs (248 atoms): 10 to 18 s each on one H100.", "TASK single point with a search for lower states in our DFT code (247 atoms): 69 s on 16 vCPUs (AMD EPYC).", "HSE06 single point with a search for lower states in our DFT code, 8 runs (248 atoms): 26 to 117 s each on one H100.", "r²SCAN relaxation in our DFT code (247 atoms): 11 s on one H100.", "HSE06 relaxation in our DFT code (494 atoms): 749 s on 32 vCPUs (AMD EPYC).", "HSE06 relaxation in our DFT code, 5 runs (495 atoms): 25 to 49 s each on one H100."]}